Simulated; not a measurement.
{"material": "amorphous Ta₀.₈Ti₀.₂O₂.₀₆N₀.₂₃ on 4H-SiC", "family": "amorphous insulators on GaN and silicon carbide", "design": {"channel": "4H-SiC", "host": "Ta", "guest": "Ti", "share": 0.2, "nitrogen": 0.1}, "what": "one cell of amorphous Ta₀.₈Ti₀.₂O₂.₀₆N₀.₂₃", "formula": "Ta24Ti6N6O63", "method": "Quenched from the melt with the learned potential PET-MAD, which also gave the vibrations, and relaxed with its cell in r²SCAN (our DFT code). The gap with vibrations is from one snapshot, so its difference from the gap at rest is noisy. A gap is at Γ. It passes over one filled level for every 20 anions, and up to as many empty ones that are spread over fewer than ten atoms. The optical permittivity is from r²SCAN in VASP.", "check_against_measurements": {"summary": "Barriers for holes were compared with 18 photoemission values from three groups, mostly of simple oxides on GaN. A change of insulator within one group's values was 0.63 eV off, against 1.03 eV for predicting no change, but among the metal oxides alone it was hardly better than predicting no change. Barriers for electrons failed the same check (1.6 eV off, no better than no change), and oxynitrides, the interface's own dipole and the other properties are unchecked.", "properties": {"barrier for holes": {"bar": "missed, with an error in a change of 0.63 eV, where 0.5 was allowed and predicting no change gives 1.03", "least_change_taken_as_resolved": "0.65 eV"}}, "failed": {"barrier for electrons": "an error in a change of 1.63 eV, against a bar of 0.50 and 1.60 for predicting no change"}}, "known_limit": "Against 12 measured cases on GaN and SiC, ten of this method's conduction edges were within about 0.8 eV, as often high as low. MgO's was about 3 eV too low, and that of an oxide of Al and Ti 1.5 eV too high. So a change in the barrier for electrons between insulators was no better than predicting none.", "caveats": ["By our own rule, a cell is partly crystallised if its cations' strongest Bragg peak is over half a perfect crystal's. Glassy ones have 0.15 to 0.4 of it, and some lie between.", "The hybrid's gaps of these glasses can miss those of real films by about 2 eV either way. Silica's is 9.9 eV against a measured 8.9 (Afanas'ev and Stesmans, 2000), and MgO's barriers on GaN are 2.3 eV for holes and 0.1 for electrons, against a measured 1.2 and 2.8 (Supardan and colleagues, 2019)."], "quench_ps": 14.1, "partly_crystallised": false, "density_g_cm3": 5.955, "optical_permittivity_zz": 4.119, "gap_ev": {"r2scan": 3.362, "hse06": 4.362, "dielectric_dependent_pbe0": 5.06, "dielectric_dependent_pbe0_with_vibrations": 4.535}, "cations": {"Ta": {"anions_around": 5.292, "median_bond_angstrom": 1.943}, "Ti": {"anions_around": 5.167, "median_bond_angstrom": 1.916}}, "largest_force_left_ev_angstrom": 0.033, "structure_from_learned_potential": {"lattice_angstrom": [[11.592, 0.0, 0.0], [0.0, 11.592, 0.0], [0.0, 0.0, 11.592]], "sites_fractional": [["O", 0.8813, 0.9262, 0.4117], ["Ti", 0.7938, 0.4526, 0.8724], ["N", 0.1481, 0.559, 0.9639], ["O", 0.3427, 0.5633, 0.0718], ["Ta", 0.435, 0.4265, 0.2946], ["O", 0.3466, 0.189, 0.8159], ["N", 0.4072, 0.9141, 0.825], ["Ta", 0.1548, 0.4199, 0.4786], ["O", 0.8919, 0.1553, 0.0365], ["O", 0.1318, 0.9698, 0.4025], ["Ta", 0.7349, 0.8958, 0.9266], ["O", 0.7276, 0.782, 0.578], ["O", 0.0911, 0.3338, 0.0872], ["O", 0.479, 0.8908, 0.5944], ["O", 0.1684, 0.9679, 0.8137], ["Ta", 0.0134, 0.6751, 0.5776], ["Ta", 0.4216, 0.0247, 0.5117], ["Ta", 0.0575, 0.5097, 0.8322], ["O", 0.3861, 0.0106, 0.0195], ["Ta", 0.9999, 0.9969, 0.3022], ["O", 0.651, 0.6002, 0.4621], ["O", 0.4152, 0.9561, 0.3606], ["O", 0.5973, 0.8742, 0.9913], ["Ta", 0.2072, 0.463, 0.1013], ["N", 0.7409, 0.4743, 0.0341], ["O", 0.4583, 0.8245, 0.1606], ["O", 0.9186, 0.6463, 0.1694], ["O", 0.6201, 0.0011, 0.4515], ["O", 0.3161, 0.1502, 0.425], ["O", 0.1334, 0.5631, 0.551], ["O", 0.0262, 0.8333, 0.6291], ["O", 0.7675, 0.2986, 0.881], ["Ta", 0.8501, 0.1609, 0.8605], ["N", 0.0296, 0.1595, 0.3874], ["N", 0.6524, 0.799, 0.3364], ["O", 0.3746, 0.3658, 0.6503], ["O", 0.7269, 0.0679, 0.9233], ["O", 0.3053, 0.4354, 0.4273], ["O", 0.1695, 0.4032, 0.779], ["O", 0.6615, 0.8816, 0.7723], ["Ta", 0.1656, 0.1069, 0.4865], ["Ta", 0.5384, 0.9064, 0.2685], ["Ta", 0.5147, 0.8282, 0.7373], ["O", 0.6893, 0.5547, 0.8071], ["O", 0.5477, 0.3818, 0.1883], ["O", 0.145, 0.5834, 0.2077], ["Ti", 0.4289, 0.8589, 0.0006], ["O", 0.6162, 0.0214, 0.1902], ["Ta", 0.8432, 0.3373, 0.6164], ["Ti", 0.3848, 0.2856, 0.5219], ["O", 0.8352, 0.1956, 0.6953], ["O", 0.4832, 0.5828, 0.2979], ["O", 0.9042, 0.9857, 0.811], ["O", 0.3439, 0.552, 0.8149], ["O", 0.8483, 0.0785, 0.2593], ["O", 0.9173, 0.5391, 0.9333], ["O", 0.4961, 0.406, 0.8442], ["Ta", 0.7627, 0.0785, 0.1276], ["Ta", 0.5154, 0.5687, 0.8161], ["O", 0.195, 0.1152, 0.9844], ["O", 0.4749, 0.1618, 0.576], ["O", 0.8702, 0.6164, 0.6063], ["Ta", 0.6941, 0.6139, 0.609], ["O", 0.8039, 0.7431, 0.9368], ["O", 0.4857, 0.7029, 0.9022], ["O", 0.8613, 0.3253, 0.2339], ["O", 0.0588, 0.0847, 0.6222], ["Ta", 0.9398, 0.2945, 0.3721], ["O", 0.0581, 0.0786, 0.1682], ["O", 0.2884, 0.3679, 0.9737], ["O", 0.4938, 0.3355, 0.4148], ["O", 0.0367, 0.8478, 0.2339], ["O", 0.2766, 0.009, 0.5833], ["O", 0.6781, 0.6773, 0.1429], ["Ti", 0.0404, 0.6922, 0.2565], ["O", 0.9804, 0.3768, 0.5301], ["Ta", 0.7289, 0.8859, 0.454], ["O", 0.0079, 0.6894, 0.4138], ["Ti", 0.2914, 0.6373, 0.9487], ["O", 0.2877, 0.7892, 0.9883], ["O", 0.6904, 0.2257, 0.111], ["O", 0.0113, 0.1946, 0.8746], ["O", 0.1916, 0.2746, 0.5452], ["O", 0.9185, 0.4195, 0.7556], ["Ta", 0.0619, 0.1823, 0.0394], ["Ta", 0.713, 0.3783, 0.1645], ["Ti", 0.6332, 0.6289, 0.2966], ["Ta", 0.0387, 0.966, 0.723], ["O", 0.7206, 0.4409, 0.6201], ["Ta", 0.3081, 0.0457, 0.8801], ["O", 0.3036, 0.3816, 0.2116], ["O", 0.8071, 0.271, 0.4682], ["O", 0.063, 0.6388, 0.7415], ["O", 0.8127, 0.9303, 0.0716], ["O", 0.0728, 0.4004, 0.3417], ["Ta", 0.8049, 0.6329, 0.0575], ["O", 0.7212, 0.5015, 0.2793], ["Ta", 0.3344, 0.3611, 0.8205], ["N", 0.5382, 0.6578, 0.6764]]}, "structure_after_r2scan": {"lattice_angstrom": [[11.489, 0.167, 0.315], [0.167, 11.352, 0.067], [0.315, 0.067, 12.245]], "sites_fractional": [["O", 0.8932, 0.9241, 0.4256], ["Ti", 0.7893, 0.4315, 0.8982], ["N", 0.1475, 0.5656, 0.9574], ["O", 0.3478, 0.563, 0.049], ["Ta", 0.4126, 0.4534, 0.2921], ["O", 0.3444, 0.1903, 0.8188], ["N", 0.4335, 0.9314, 0.8456], ["Ta", 0.1379, 0.4663, 0.4523], ["O", 0.888, 0.1238, 0.0348], ["O", 0.1416, 0.9813, 0.3896], ["Ta", 0.733, 0.8709, 0.9342], ["O", 0.7092, 0.8023, 0.5578], ["O", 0.0928, 0.3276, 0.0939], ["O", 0.4714, 0.8912, 0.6203], ["O", 0.2085, 0.97, 0.7938], ["Ta", 0.0306, 0.6801, 0.5885], ["Ta", 0.4185, 0.0086, 0.5202], ["Ta", 0.048, 0.5199, 0.8401], ["O", 0.3755, 0.0201, 0.0314], ["Ta", 0.0036, 0.9854, 0.3078], ["O", 0.6561, 0.6043, 0.4506], ["O", 0.4114, 0.9271, 0.3835], ["O", 0.5892, 0.8584, 0.9956], ["Ta", 0.2135, 0.4509, 0.0758], ["N", 0.7507, 0.4552, 0.057], ["O", 0.4497, 0.8288, 0.1681], ["O", 0.9167, 0.6343, 0.1858], ["O", 0.606, 0.0068, 0.4488], ["O", 0.3266, 0.1401, 0.4274], ["O", 0.1435, 0.5529, 0.5848], ["O", 0.0679, 0.8399, 0.612], ["O", 0.7635, 0.2789, 0.89], ["Ta", 0.8742, 0.1501, 0.8528], ["N", 0.0186, 0.1696, 0.3828], ["N", 0.6601, 0.8049, 0.3265], ["O", 0.3304, 0.3476, 0.6425], ["O", 0.7658, 0.0269, 0.8836], ["O", 0.2737, 0.5172, 0.3838], ["O", 0.1561, 0.4047, 0.788], ["O", 0.6739, 0.8417, 0.7857], ["Ta", 0.1585, 0.1262, 0.4633], ["Ta", 0.5288, 0.9009, 0.2726], ["Ta", 0.5195, 0.8222, 0.7555], ["O", 0.6671, 0.529, 0.8617], ["O", 0.5404, 0.3826, 0.2078], ["O", 0.1486, 0.5874, 0.187], ["Ti", 0.423, 0.8696, 0.0176], ["O", 0.6035, 0.0243, 0.2022], ["Ta", 0.8558, 0.3537, 0.629], ["Ti", 0.3725, 0.2744, 0.5168], ["O", 0.8553, 0.2087, 0.7049], ["O", 0.4865, 0.601, 0.2898], ["O", 0.977, 0.0195, 0.7791], ["O", 0.3419, 0.5432, 0.815], ["O", 0.8366, 0.0439, 0.2687], ["O", 0.9204, 0.5184, 0.9526], ["O", 0.4912, 0.388, 0.7888], ["Ta", 0.762, 0.0653, 0.1423], ["Ta", 0.5194, 0.5522, 0.8012], ["O", 0.1723, 0.0934, 0.981], ["O", 0.4642, 0.1545, 0.5745], ["O", 0.8744, 0.6472, 0.5951], ["Ta", 0.7009, 0.6284, 0.585], ["O", 0.8206, 0.7272, 0.9546], ["O", 0.4683, 0.7012, 0.8731], ["O", 0.8419, 0.2953, 0.254], ["O", 0.0759, 0.123, 0.6023], ["Ta", 0.9245, 0.3078, 0.3803], ["O", 0.0474, 0.0743, 0.1771], ["O", 0.2882, 0.3613, 0.9615], ["O", 0.4515, 0.3647, 0.4168], ["O", 0.0376, 0.8315, 0.2529], ["O", 0.2576, 0.0013, 0.5758], ["O", 0.6803, 0.6723, 0.1433], ["Ti", 0.0445, 0.6668, 0.2645], ["O", 0.9857, 0.3919, 0.5384], ["Ta", 0.7282, 0.8989, 0.4373], ["O", 0.0503, 0.6453, 0.4251], ["Ti", 0.2931, 0.645, 0.9409], ["O", 0.2879, 0.7997, 0.9875], ["O", 0.6886, 0.2153, 0.1159], ["O", 0.006, 0.2276, 0.8996], ["O", 0.1991, 0.3064, 0.4753], ["O", 0.9074, 0.4339, 0.7679], ["Ta", 0.051, 0.176, 0.0488], ["Ta", 0.7041, 0.3645, 0.1806], ["Ti", 0.6411, 0.6305, 0.2919], ["Ta", 0.1037, 0.9822, 0.6847], ["O", 0.7296, 0.4655, 0.6315], ["Ta", 0.3122, 0.0487, 0.8883], ["O", 0.3026, 0.3958, 0.1987], ["O", 0.8049, 0.2881, 0.4928], ["O", 0.0409, 0.6519, 0.7482], ["O", 0.787, 0.9197, 0.0749], ["O", 0.0314, 0.4328, 0.3392], ["Ta", 0.8167, 0.6146, 0.0733], ["O", 0.7283, 0.4958, 0.2808], ["Ta", 0.3238, 0.3623, 0.8003], ["N", 0.5562, 0.6485, 0.6765]]}, "run_times": ["r²SCAN and HSE06 on the channel's crystal in our DFT code (8 atoms): 8 s on 16 vCPUs (Intel Xeon).", "melt, quench and vibrations of the glass with PET-MAD, 6 runs (99 atoms): 1,449 to 2,530 s each on 4 vCPUs (AMD EPYC, Intel Xeon).", "r²SCAN relaxation of the glass in our DFT code, 6 runs (99 atoms): 272 to 1,160 s each on 16 vCPUs (AMD EPYC, Intel Xeon).", "levels of the glass in our DFT code, once with HSE06 and twice with dielectric-dependent PBE0, 6 runs (99 atoms): 320 to 517 s each on 16 vCPUs (AMD EPYC, Intel Xeon).", "melt and quench of the insulator on the channel with PET-MAD, 10 runs (278 atoms): 776 to 1,939 s each on 16 vCPUs (AMD EPYC, Intel Xeon).", "r²SCAN relaxation of the stack in our DFT code, 10 runs (374 atoms): 213 to 686 s each on 16 vCPUs (AMD EPYC, Intel Xeon)."]}